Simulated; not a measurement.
{"formula": "Ba2InTeS5", "space_group": "Cmc2_1", "property": "band gap", "method": {"name": "HSE06, without phonons or spin–orbit coupling, but for the values that name the coupling", "program": "dft", "known_error": "In our tests HSE06 closed several narrow gaps, of up to 0.3 eV, and an optical one of 0.75 eV. A zero can also be false where the real crystal has a lower symmetry."}, "notes": ["The calculation keeps the crystal's symmetry, so it could miss a gap that needs orbitals or charges to order, or atoms to pair."], "values": {"band_gap_eV": 0.0, "band_gap_with_spin_orbit_eV": 0.0}, "structure": {"cell": {"a": 4.367, "b": 17.9, "c": 12.502}, "sites": [["Ba", "4a", 0, 0.106, 0], ["Ba", "4a", 0, 0.1362, 0.3829], ["In", "4a", 0, 0.4364, 0.2496], ["Te", "4a", 0, 0.2218, 0.6574], ["S", "4a", 0, 0.0482, 0.6453], ["S", "4a", 0, 0.2826, 0.0519], ["S", "4a", 0, 0.3149, 0.3454], ["S", "4a", 0, 0.3555, 0.6881], ["S", "4a", 0, 0.4869, 0.9121]], "relaxed_in": "r²SCAN+rVV10", "starting_structure": "a calculated one from the Alexandria database"}, "ground_state": {"method": "r²SCAN+rVV10", "program": "dft", "energy_above_hull_meV_per_atom": 62, "band_gap_eV": 0.0, "band_gap_with_spin_orbit_eV": 0.0, "magnetic_order": "none"}, "notes_on_the_results": {"notes": ["When HSE06 is made self-consistent with spin–orbit coupling, there is still no gap."]}, "run_times": {"this_property": ["HSE06 single point with band energies (18 atoms, 48 k-points, bands at 3 k-points): 58 s on 32 vCPUs (AMD EPYC).", "r²SCAN+SOC single point with band energies (18 atoms, 81 k-points, with a search for the band edges over many further k-points): 48 s on 16 vCPUs (AMD EPYC).", "HSE06+SOC single point with band energies (18 atoms, 48 k-points, bands at 2 k-points): 11 min on 16 vCPUs (AMD EPYC).", "r²SCAN single point (18 atoms, 24 k-points): 15 s on 4 vCPUs (AMD EPYC).", "r²SCAN single point (18 atoms, 180 k-points): 18 s on 16 vCPUs (AMD EPYC).", "r²SCAN single point with band energies (18 atoms, 120 k-points, bands at 118 k-points): 19 s on 16 vCPUs (AMD EPYC).", "Together these used 3.9 vCPU-hours."]}}